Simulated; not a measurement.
{"subject": "Diffusion of Sc along the coincidence interface of Cu(111) with N-terminated TiN(111)", "series": ["Solutes and the host's own atoms diffusing along the coincidence interface of Cu(111) with N-terminated TiN(111), in which the moving element changes", "Diffusion of Sc along interfaces of Cu (fcc), in which the liner or cap changes"], "method": "Plane-wave PAW r²SCAN, at a cutoff of 510 eV, with no spin–orbit coupling, zero-point energy, tunnelling or entropy. The periodic cell has 147 sites and one defect, 8.8 Å from its images. Its size is fixed, as are the atoms at its second interface, 14.0 Å away through the Cu and 8.9 Å on the other side. The perfect crystal's cell has 108 sites, and meshes that are about as dense. A learned potential proposed the defect's forms and the hops between them, some of several atoms at once, from 4.5 Å into the Cu, where heights are negative, to 1.0 Å beyond the interface. The guest wasn't tried on the sites of the TiN or inside that, where it may lie lower. An optimiser of ours then relaxed on r²SCAN's forces the forms that might be lowest, and the forms and saddles of the lowest routes, aiming at 0.03 eV/Å, on 6 k-points and with a Gaussian smearing of 0.25 eV. Those runs had no spin. It passed by those of the host's hops that the potential, corrected by the case's DFT results, put about 0.3 eV or more under their route's top. Hops in which atoms pass from site to site in a ring round the cell were left out. Each relaxed hop was traced from end to end, in steps that move no atom by more than about 1 Å, so a short one may have no points but its ends and its top. No frequencies were calculated. Each energy is a single point on 36 k-points, with a search for lower electronic states, extrapolated from a smearing of 0.15 eV. There the program solves a few k-points and interpolates to the rest, and the search's trials take a coarser mesh. The other methods are such single points on r²SCAN's deciding structures, on 36 k-points, scaled to their own volume of Cu: PBEsol (480 eV, lengths × 0.9964) and RPBE (480 eV, lengths × 1.0269). Lengths, charges and moments are r²SCAN's. A route is a chain of hops that carries Sc on without end, at least partly along the named direction, and its migration barrier is its highest point over that defect's lowest form. A guest and its vacancy or extra atom travel together, within about half the cell's width, so routes on which they part are left out. Each activation energy counts from the lowest state in its own cell, so where the interface binds the mover it can have a higher one than the crystal and still carry more. An activation energy adds the cost of forming that defect from the lowest state of Sc in the same cell, with the host's atoms taken from or given to the perfect crystal.", "known_errors": "In random cases without a gap, a second search, twice as hard and on another potential, changed the easiest direction's value by 0.03 eV on average (2% of the mean value), and by over 0.1 eV in 4 of 32, and the other direction's by 0.02 eV on average (1% of the mean value), and by over 0.1 eV in 3 of 32. In tests, mostly of metals' grain boundaries, a new search in a cell of about twice the area changed the easiest direction's value by 0.15 eV on average (8% of the mean value), and by over 0.1 eV in 7 of 12, and the other direction's by 0.13 eV on average (6% of the mean value), and by over 0.1 eV in 3 of 11. One ordered boundary or interface at 0 K isn't a real one, which is more disordered and has many routes.", "lab_check": "This sort missed its lab check, of activation energies along wires' interfaces. Differences between liners or caps were off by 0.39 eV, or 128% of their measured size. Real liners and caps are often amorphous, and ours are crystals.", "clean_interface": {"method": "r²SCAN", "surface_cells_of_wire_and_partner": [4, 3], "angle_between_their_shortest_lattice_vectors_deg": 30.0, "wire_strain_percent": 0, "partner_principal_strains_percent": [-2.4, -2.4], "wire_thickness_A": 14.0, "partner_thickness_A": 8.9, "wire_atoms_in_a_full_layer": 12, "wire_atoms_added_at_the_interface": 0, "wires_outer_layers": [{"atoms": 12, "spacing_from_the_partners_first_layer_A": 1.69}], "pairs_across_the_interface": {"Cu-N": {"shortest_A": 1.9, "within_2.44_A": {"pairs_per_nm2": 31.6, "mean_A": 2.13}}, "Cu-Ti": {"shortest_A": 2.81, "within_3.5_A": {"pairs_per_nm2": 27.1, "mean_A": 3.06}}}, "work_of_separation_J_m2": 2.07, "work_of_parting_one_layer_within_the_wire_J_m2": 3.47, "found_by": "learned potentials' searches over translations and the number of the wire's atoms, with the lowest forms relaxed in r²SCAN. The orientation and termination were chosen, and the interface was kept sharp."}, "doubts": ["Some of these results are doubtful; see the notes after them."], "in_the_perfect_crystal": [{"defect": "Sc on a site", "searched": {"PET-MAD": {"starts": 5, "forms": 1}, "r²SCAN": {"forms": 1}}, "forms": [{"form": "A", "Sc": {"neighbours_A": {"Cu": [2.61, 2.61, 2.61, 2.61, 2.62, 2.62, 2.62, 2.62, 2.62, 2.62, 2.62, 2.62]}, "next_atom_beyond_those_A": 3.56, "Voronoi_volume_A3": 12.7, "from_the_nearest_Cu_site_A": 0.0, "Bader_charge_e": 1.51}, "over_the_lowest_form_eV": {"r²SCAN": 0.0}}], "lowest_form_over_the_lowest_state_of_Sc_here_eV": {"r²SCAN": 0.0, "PBEsol": 0.0, "RPBE": 0.0}}, {"defect": "Sc in place of Cu, with one Cu vacancy", "searched": {"PET-MAD": {"starts": 20, "forms": 6, "paths": 9}, "r²SCAN": {"forms": 2, "paths": 2}}, "forms": [{"form": "A", "Sc": {"neighbours_A": {"Cu": [2.54, 2.55, 2.55, 2.55, 2.62, 2.62, 2.74, 2.74, 2.74, 2.74, 2.85]}, "next_atom_beyond_those_A": 3.24, "Voronoi_volume_A3": 14.4, "from_the_nearest_Cu_site_A": 0.36, "Bader_charge_e": 1.55}, "emptiest_Cu_site_before_it_was_emptied": {"neighbours_A": {"Cu": [2.53, 2.53, 2.53, 2.53, 2.53, 2.53, 2.53, 2.53, 2.53, 2.53, 2.53, 2.53]}, "next_atom_beyond_those_A": 3.58, "Voronoi_volume_A3": 11.4}, "nearest_atom_to_that_site_now_A": 2.17, "Sc_to_that_A": 2.17, "over_the_lowest_form_eV": {"r²SCAN": 0.0}}, {"form": "B", "Sc": {"neighbours_A": {"Cu": [2.6, 2.61, 2.61, 2.61, 2.61, 2.62, 2.62, 2.62, 2.62, 2.62, 2.63, 2.63]}, "next_atom_beyond_those_A": 3.54, "Voronoi_volume_A3": 12.7, "from_the_nearest_Cu_site_A": 0.02, "Bader_charge_e": 1.51}, "emptiest_Cu_site_before_it_was_emptied": {"neighbours_A": {"Cu": [2.53, 2.53, 2.53, 2.53, 2.53, 2.53, 2.53, 2.53, 2.53, 2.53, 2.53, 2.53]}, "next_atom_beyond_those_A": 3.58, "Voronoi_volume_A3": 11.4}, "nearest_atom_to_that_site_now_A": 2.43, "Sc_to_that_A": 4.36, "over_the_lowest_form_eV": {"r²SCAN": 0.23}}], "lowest_form_over_the_lowest_state_of_Sc_here_eV": {"r²SCAN": 0.9, "PBEsol": 1.0, "RPBE": 0.81}, "main_hops": [{"hop": 1, "between_forms": ["A", "A"], "atoms_that_move_A": [["Sc", 1.8]], "Sc_at_the_top": {"neighbours_A": {"Cu": [2.46, 2.46, 2.46, 2.47, 2.79, 2.8, 2.8, 2.8]}, "next_atom_beyond_those_A": 3.28, "Voronoi_volume_A3": 15.5, "Bader_charge_e": 1.57}, "top_over_its_two_ends_eV": {"r²SCAN": [0.23, 0.23]}, "top_over_the_lowest_form_eV": {"r²SCAN": 0.23}}, {"hop": 2, "between_forms": ["A", "B"], "atoms_that_move_A": [["Cu", 2.41]], "Cu_at_the_top": {"neighbours_A": {"Cu": [2.33, 2.34, 2.34, 2.35]}, "next_atom_beyond_those_A": 2.7, "Voronoi_volume_A3": 14.4, "Bader_charge_e": 0.0}, "top_over_its_two_ends_eV": {"r²SCAN": [0.72, 0.5]}, "top_over_the_lowest_form_eV": {"r²SCAN": 0.72}}], "lowest_route_in_any_direction": {"hops_in_a_repeat": 7, "repeat_A": 2.53, "highest_hop": 2, "migration_barrier_eV": {"r²SCAN": 0.72, "PBEsol": 0.74, "RPBE": 0.61}}}, {"defect": "Sc as an interstitial, or on a site beside an interstitial Cu atom", "not_calculated": "The learned potential put this defect's forms, and any routes that it found, over 1 eV above another's."}], "at_the_interface": [{"defect": "Sc on a site", "searched": {"PET-MAD": {"starts": 20, "forms": 4}, "r²SCAN": {"forms": 1}}, "forms": [{"form": "A", "Sc": {"height_A": -0.47, "neighbours_A": {"N": [2.07, 2.08, 2.2]}, "next_atom_beyond_those_A": 2.55, "Voronoi_volume_A3": 11.4, "from_the_nearest_Cu_site_A": 0.73, "Bader_charge_e": 1.68}, "over_the_lowest_form_eV": {"r²SCAN": 0.0}}], "lowest_form_over_the_lowest_state_of_Sc_here_eV": {"r²SCAN": 0.08, "PBEsol": 0.0, "RPBE": 0.18}}, {"defect": "Sc in place of Cu, with one Cu vacancy", "searched": {"PET-MAD": {"starts": 96, "forms": 58, "paths": 93}, "r²SCAN": {"forms": 8, "paths": 8}}, "forms": [{"form": "A", "Sc": {"height_A": -0.48, "neighbours_A": {"N": [2.06, 2.09, 2.18]}, "next_atom_beyond_those_A": 2.51, "Voronoi_volume_A3": 12.7, "from_the_nearest_Cu_site_A": 0.74, "Bader_charge_e": 1.72}, "emptiest_Cu_site_before_it_was_emptied": {"height_A": -0.81, "neighbours_A": {"N": [2.17, 2.18]}, "next_atom_beyond_those_A": 2.51, "Voronoi_volume_A3": 10.9}, "nearest_atom_to_that_site_now_A": 2.2, "Sc_to_that_A": 2.26, "over_the_lowest_form_eV": {"r²SCAN": 0.0}}, {"form": "B", "Sc": {"height_A": -0.46, "neighbours_A": {"N": [2.08, 2.09, 2.18]}, "next_atom_beyond_those_A": 2.54, "Voronoi_volume_A3": 11.8, "from_the_nearest_Cu_site_A": 0.77, "Bader_charge_e": 1.7}, "emptiest_Cu_site_before_it_was_emptied": {"height_A": -0.81, "neighbours_A": {"N": [2.17, 2.18]}, "next_atom_beyond_those_A": 2.51, "Voronoi_volume_A3": 10.9}, "nearest_atom_to_that_site_now_A": 1.95, "Sc_to_that_A": 4.75, "host_atoms_well_off_their_sites": 1, "over_the_lowest_form_eV": {"r²SCAN": 0.02}}, {"form": "C", "Sc": {"height_A": -0.58, "neighbours_A": {"N": [2.06, 2.12]}, "next_atom_beyond_those_A": 2.38, "Voronoi_volume_A3": 12.8, "from_the_nearest_Cu_site_A": 0.52, "Bader_charge_e": 1.73}, "emptiest_Cu_site_before_it_was_emptied": {"height_A": -0.81, "neighbours_A": {"N": [2.17, 2.18]}, "next_atom_beyond_those_A": 2.51, "Voronoi_volume_A3": 10.9}, "nearest_atom_to_that_site_now_A": 2.21, "Sc_to_that_A": 2.27, "over_the_lowest_form_eV": {"r²SCAN": 0.7}}], "lowest_form_over_the_lowest_state_of_Sc_here_eV": {"r²SCAN": 0.0, "PBEsol": 0.09, "RPBE": 0.0}, "main_hops": [{"hop": 1, "between_forms": ["A", "C"], "atoms_that_move_A": [["Cu", 2.06], ["Sc", 1.13], ["Cu", 0.85]], "Sc_at_the_top": {"height_A": -0.46, "neighbours_A": {"N": [2.02, 2.11, 2.19]}, "next_atom_beyond_those_A": 2.46, "Voronoi_volume_A3": 11.8, "Bader_charge_e": 1.69}, "top_over_its_two_ends_eV": {"r²SCAN": [1.12, 0.43]}, "top_over_the_lowest_form_eV": {"r²SCAN": 1.12}}, {"hop": 2, "between_forms": ["A", "C"], "atoms_that_move_A": [["Sc", 1.87]], "Sc_at_the_top": {"height_A": -0.62, "neighbours_A": {"N": [1.99, 2.14]}, "next_atom_beyond_those_A": 2.44, "Voronoi_volume_A3": 14.0, "Bader_charge_e": 1.75}, "top_over_its_two_ends_eV": {"r²SCAN": [1.14, 0.45]}, "top_over_the_lowest_form_eV": {"r²SCAN": 1.14}}, {"hop": 3, "between_forms": ["one that isn't listed", "one that isn't listed"], "atoms_that_move_A": [["Sc", 1.88]], "Sc_at_the_top": {"height_A": -0.61, "neighbours_A": {"N": [2.0, 2.13]}, "next_atom_beyond_those_A": 2.41, "Voronoi_volume_A3": 13.7, "Bader_charge_e": 1.75}, "top_over_the_lowest_form_eV": {"r²SCAN": 1.15}}], "lowest_route_along_[-101]": {"hops_in_a_repeat": 14, "repeat_A": {"[-101]": 2.53, "[1-21]": 4.38}, "highest_hop": 3, "migration_barrier_eV": {"r²SCAN": 1.15, "PBEsol": 1.16, "RPBE": 1.22}}, "lowest_route_along_[1-21]": {"hops_in_a_repeat": 14, "repeat_A": {"[-101]": 2.53, "[1-21]": 4.38}, "highest_hop": 3, "migration_barrier_eV": {"r²SCAN": 1.15, "PBEsol": 1.16, "RPBE": 1.22}}}, {"defect": "Sc as an interstitial, or on a site beside an interstitial Cu atom", "not_calculated": "The learned potential put this defect's forms, and any routes that it found, over 1 eV above another's."}], "result": {"in the perfect crystal": {"carried_in_r²SCAN_by": "Sc in place of Cu, with one Cu vacancy", "activation_energy_eV": {"r²SCAN": 1.62, "PBEsol": 1.74, "RPBE": 1.42}}, "along [-101]": {"carried_in_r²SCAN_by": "Sc in place of Cu, with one Cu vacancy", "activation_energy_eV": {"r²SCAN": 1.15, "PBEsol": 1.25, "RPBE": 1.22}}, "along [1-21]": {"carried_in_r²SCAN_by": "Sc in place of Cu, with one Cu vacancy", "activation_energy_eV": {"r²SCAN": 1.15, "PBEsol": 1.25, "RPBE": 1.22}}, "segregation_energy_eV_negative_if_bound": {"r²SCAN": -2.54, "PBEsol": -2.48, "RPBE": -2.7}, "easiest_top_over_the_lowest_state_in_the_perfect_crystal_eV": {"r²SCAN": -1.39, "PBEsol": -1.23, "RPBE": -1.48}, "easiest_direction_less_the_perfect_crystal_eV": {"r²SCAN": -0.47, "PBEsol": -0.49, "RPBE": -0.2}, "agreement": "The methods agree on the sign. In r²SCAN, PBEsol and RPBE the activation energy is lower along the interface. They span 0.29 eV, or 59% of the largest.", "with_the_segregation_energy_counted": {"about": "That difference plus the segregation energy is the change in the activation energy of the flux of Sc, while it's dilute and in equilibrium with the perfect crystal. A strongly bound one soon fills its sites, and then gains less.", "easiest_direction_less_the_perfect_crystal_eV": {"r²SCAN": -3.01, "PBEsol": -2.97, "RPBE": -2.9}, "agreement": "The methods agree on the sign. In r²SCAN, PBEsol and RPBE that flux has a lower activation energy along the interface. They span 0.11 eV, or 4% of the largest."}, "log10_rates": {"about": "The common logarithm of (kT/h) exp(−E/kT), per second, with that activation energy as E. The prefactor is assumed, and entropies and correlation are left out, so it may be off by a few powers of ten.", "at_100_C": {"easiest direction": {"r²SCAN": -2.6, "PBEsol": -4.0, "RPBE": -3.6, "spread": 1.4}, "perfect crystal": {"r²SCAN": -9.0, "PBEsol": -10.6, "RPBE": -6.3, "spread": 4.3}}, "at_400_C": {"easiest direction": {"r²SCAN": 4.5, "PBEsol": 3.8, "RPBE": 4.0, "spread": 0.7}, "perfect crystal": {"r²SCAN": 1.0, "PBEsol": 0.1, "RPBE": 2.5, "spread": 2.4}}}}, "structures": {"of": "Sc in place of Cu, with one Cu vacancy, at the interface, relaxed in r²SCAN", "cell_A": [[7.5849, 4.3791, 0.0], [-7.5849, 4.3791, 0.0], [0.0, 0.0, 22.9093]], "interface_at_z_A": 11.45, "symbols": "Ti Ti Ti N N N Ti Ti Ti N N N Ti Ti Ti N N N Cu Cu Cu Cu Cu Cu Cu Cu Cu Cu Cu Cu N N N Ti Ti Ti N N N Ti Ti Ti N N N N N N Ti Ti Ti N N N Ti Ti Ti N N N N N N Ti Ti Ti N N N Ti Ti Ti N N N Cu Cu Cu Cu Cu Cu Cu Cu Cu Cu Cu Cu Cu Cu Cu Cu Cu Cu Cu Cu Cu Cu Cu Cu Cu Cu Cu Cu Cu Cu Cu Cu Cu Cu Cu Cu Cu Cu Cu Cu Cu Cu Cu Cu Cu Cu Cu Cu Cu Cu Cu Cu Cu Cu Cu Cu Cu Cu Cu Cu Cu Cu Cu Cu Cu Cu Cu Cu Cu Cu Sc", "lowest_form_A": [[1.69, 2.92, 18.44], [1.68, 0.01, 18.44], [4.21, 1.46, 18.44], [-0.0, 2.92, 19.38], [5.05, 0.01, 19.52], [2.52, 1.47, 19.52], [-0.84, 7.3, 18.44], [-0.85, 4.39, 18.44], [1.68, 5.84, 18.44], [-2.53, 7.3, 19.38], [2.52, 4.38, 19.52], [-0.0, 5.84, 19.52], [4.22, 7.3, 18.44], [4.21, 4.39, 18.44], [6.73, 5.84, 18.44], [2.52, 7.3, 19.38], [7.58, 4.38, 19.52], [5.05, 5.84, 19.52], [-0.0, 2.92, 21.28], [1.27, 0.71, 21.13], [3.8, 0.76, 21.13], [2.5, 2.93, 21.13], [-2.53, 7.3, 21.28], [-1.26, 5.09, 21.13], [1.27, 5.14, 21.13], [-0.03, 7.31, 21.13], [2.52, 7.3, 21.28], [3.8, 5.09, 21.13], [6.33, 5.14, 21.13], [5.03, 7.31, 21.13], [0.12, 2.95, 12.26], [5.08, 0.01, 12.29], [2.58, 1.49, 12.29], [3.4, 0.03, 13.38], [0.88, 1.46, 13.4], [3.44, 2.94, 13.47], [1.71, 0.01, 14.67], [4.25, 1.47, 14.68], [1.71, 2.94, 14.67], [2.54, 1.48, 15.91], [0.03, 2.93, 15.89], [5.08, 0.02, 15.88], [0.85, 1.47, 17.12], [3.38, 2.93, 17.13], [3.38, 0.01, 17.11], [-2.51, 7.34, 12.39], [2.58, 4.38, 12.29], [0.03, 5.86, 12.31], [0.87, 4.44, 13.36], [-1.65, 5.86, 13.29], [0.87, 7.33, 13.28], [-0.82, 4.4, 14.64], [1.71, 5.86, 14.66], [-0.82, 7.32, 14.67], [0.02, 5.86, 15.88], [-2.52, 7.31, 15.9], [2.54, 4.39, 15.91], [-1.67, 5.85, 17.12], [0.85, 7.31, 17.12], [0.85, 4.4, 17.12], [2.57, 7.33, 12.37], [7.6, 4.42, 12.31], [5.1, 5.85, 12.28], [5.94, 4.4, 13.36], [3.4, 5.86, 13.35], [5.96, 7.32, 13.3], [4.24, 4.41, 14.68], [6.77, 5.87, 14.66], [4.26, 7.31, 14.65], [5.08, 5.85, 15.88], [2.54, 7.32, 15.88], [7.61, 4.4, 15.89], [3.38, 5.86, 17.11], [5.91, 7.31, 17.11], [5.91, 4.39, 17.12], [1.2, 2.15, 0.31], [2.46, -0.02, 0.31], [4.98, -0.03, 0.26], [3.71, 2.16, 0.3], [2.39, 1.4, 2.37], [1.13, 3.59, 2.36], [-1.41, 3.59, 2.35], [-0.14, 1.39, 2.35], [1.06, 0.63, 4.41], [-0.21, 2.82, 4.4], [2.33, 2.83, 4.42], [3.58, 0.64, 4.42], [2.26, -0.13, 6.48], [1.0, 2.05, 6.45], [3.52, 2.07, 6.48], [4.77, -0.12, 6.46], [0.9, 3.49, 8.46], [2.16, 1.31, 8.56], [-0.33, 1.29, 8.5], [-1.63, 3.51, 8.47], [3.33, 0.63, 10.61], [0.74, 0.4, 10.52], [-0.55, 2.72, 10.42], [-1.33, 6.53, 0.31], [-0.07, 4.36, 0.31], [2.46, 4.35, 0.27], [1.18, 6.54, 0.3], [-0.14, 5.77, 2.37], [-1.4, 7.96, 2.36], [-3.93, 7.97, 2.36], [-2.67, 5.78, 2.35], [-1.48, 5.02, 4.4], [-2.73, 7.21, 4.42], [-0.2, 7.2, 4.42], [1.07, 5.01, 4.42], [-0.28, 4.25, 6.43], [-1.54, 6.44, 6.48], [1.0, 6.42, 6.47], [2.27, 4.25, 6.48], [-1.53, 7.86, 8.58], [-0.34, 5.63, 8.54], [-2.89, 5.7, 8.53], [-4.13, 7.88, 8.57], [-0.23, 6.82, 10.62], [-1.72, 4.9, 10.54], [-2.81, 7.14, 10.52], [3.73, 6.53, 0.32], [4.99, 4.36, 0.32], [7.51, 4.35, 0.26], [6.23, 6.54, 0.3], [4.92, 5.78, 2.38], [3.66, 7.97, 2.36], [1.12, 7.96, 2.36], [2.39, 5.77, 2.36], [3.59, 5.01, 4.44], [2.33, 7.2, 4.42], [4.85, 7.2, 4.41], [6.12, 5.01, 4.42], [4.81, 4.25, 6.51], [3.53, 6.44, 6.5], [6.04, 6.43, 6.46], [7.33, 4.24, 6.46], [3.47, 7.89, 8.57], [4.73, 5.69, 8.59], [2.18, 5.64, 8.56], [0.95, 7.82, 8.51], [4.64, 7.15, 10.72], [5.92, 4.91, 10.64], [3.46, 5.01, 10.59], [2.19, 7.13, 10.52], [1.88, 2.95, 10.97]], "top_of_the_easiest_route_A": [[1.69, 2.92, 18.44], [1.68, 0.01, 18.44], [4.21, 1.46, 18.44], [-0.0, 2.92, 19.38], [5.05, 0.01, 19.52], [2.52, 1.47, 19.52], [-0.84, 7.3, 18.44], [-0.85, 4.39, 18.44], [1.68, 5.84, 18.44], [-2.53, 7.3, 19.38], [2.52, 4.38, 19.52], [-0.0, 5.84, 19.52], [4.22, 7.3, 18.44], [4.21, 4.39, 18.44], [6.73, 5.84, 18.44], [2.52, 7.3, 19.38], [7.58, 4.38, 19.52], [5.05, 5.84, 19.52], [-0.0, 2.92, 21.28], [1.27, 0.71, 21.13], [3.8, 0.76, 21.13], [2.5, 2.93, 21.13], [-2.53, 7.3, 21.28], [-1.26, 5.09, 21.13], [1.27, 5.14, 21.13], [-0.03, 7.31, 21.13], [2.52, 7.3, 21.28], [3.8, 5.09, 21.13], [6.33, 5.14, 21.13], [5.03, 7.31, 21.13], [0.07, 2.87, 12.3], [5.1, 0.01, 12.26], [2.59, 1.42, 12.31], [3.41, -0.02, 13.36], [0.86, 1.42, 13.52], [3.41, 2.93, 13.31], [1.72, -0.02, 14.67], [4.23, 1.45, 14.67], [1.72, 2.92, 14.67], [2.56, 1.46, 15.91], [0.02, 2.92, 15.9], [5.08, -0.01, 15.89], [0.85, 1.46, 17.12], [3.38, 2.92, 17.12], [3.38, -0.0, 17.12], [-2.49, 7.28, 12.36], [2.55, 4.37, 12.27], [0.0, 5.81, 12.3], [0.89, 4.37, 13.32], [-1.65, 5.83, 13.38], [0.87, 7.3, 13.27], [-0.82, 4.36, 14.66], [1.7, 5.83, 14.65], [-0.81, 7.3, 14.66], [0.02, 5.83, 15.88], [-2.51, 7.3, 15.89], [2.54, 4.36, 15.88], [-1.68, 5.84, 17.12], [0.85, 7.29, 17.12], [0.85, 4.38, 17.12], [2.57, 7.28, 12.36], [7.65, 4.43, 12.27], [5.08, 5.83, 12.3], [5.94, 4.38, 13.3], [3.4, 5.83, 13.36], [5.94, 7.29, 13.33], [4.24, 4.37, 14.66], [6.75, 5.83, 14.67], [4.25, 7.29, 14.66], [5.09, 5.83, 15.88], [2.53, 7.3, 15.88], [7.6, 4.36, 15.9], [3.38, 5.84, 17.11], [5.9, 7.3, 17.12], [5.91, 4.38, 17.12], [1.21, 2.22, 0.32], [2.48, 0.05, 0.3], [5.0, 0.04, 0.26], [3.72, 2.23, 0.3], [2.42, 1.53, 2.37], [1.16, 3.72, 2.36], [-1.38, 3.72, 2.36], [-0.11, 1.52, 2.36], [1.1, 0.83, 4.42], [-0.16, 3.02, 4.43], [2.36, 3.02, 4.42], [3.63, 0.83, 4.4], [2.33, 0.11, 6.44], [1.05, 2.32, 6.5], [3.6, 2.32, 6.43], [4.84, 0.13, 6.45], [1.0, 3.79, 8.6], [2.34, 1.58, 8.45], [-0.27, 1.62, 8.57], [-1.57, 3.84, 8.48], [3.61, 0.82, 10.57], [-0.65, 3.28, 10.5], [-1.31, 6.59, 0.32], [-0.05, 4.43, 0.31], [2.47, 4.41, 0.27], [1.2, 6.61, 0.31], [-0.11, 5.91, 2.37], [-1.36, 8.1, 2.36], [-3.91, 8.1, 2.36], [-2.64, 5.9, 2.35], [-1.42, 5.21, 4.41], [-2.68, 7.4, 4.4], [-0.16, 7.4, 4.42], [1.1, 5.2, 4.42], [-0.21, 4.52, 6.49], [-1.46, 6.7, 6.48], [1.05, 6.69, 6.48], [2.31, 4.5, 6.48], [-1.51, 8.21, 8.54], [-0.26, 6.04, 8.59], [-2.77, 6.0, 8.52], [-4.07, 8.15, 8.52], [-0.19, 7.75, 10.61], [0.89, 5.3, 10.6], [-1.55, 5.47, 10.67], [-2.83, 7.48, 10.5], [3.74, 6.59, 0.32], [5.0, 4.42, 0.31], [7.53, 4.42, 0.26], [6.25, 6.6, 0.31], [4.95, 5.9, 2.37], [3.69, 8.1, 2.35], [1.15, 8.1, 2.36], [2.42, 5.9, 2.36], [3.63, 5.2, 4.42], [2.37, 7.39, 4.41], [4.89, 7.39, 4.41], [6.16, 5.21, 4.42], [4.85, 4.51, 6.48], [3.58, 6.68, 6.48], [6.1, 6.69, 6.48], [7.38, 4.51, 6.48], [3.54, 8.16, 8.54], [4.75, 5.99, 8.59], [2.24, 5.96, 8.53], [1.03, 8.23, 8.52], [4.61, 7.36, 10.76], [5.94, 5.32, 10.59], [3.32, 5.09, 10.59], [2.22, 7.45, 10.49], [1.35, 1.99, 10.85]]}, "notes_on_the_results": {"doubts": ["For Sc on a site, at the interface: in its lowest form the two sides have sheared by 0.5 Å, which one defect couldn't do to a wide interface, so its energy depends on the cell's coverage.", "For Sc in place of Cu, with one Cu vacancy, at the interface: in its lowest form the two sides have sheared by 0.4 Å, which one defect couldn't do to a wide interface, so its energy depends on the cell's coverage."]}, "run_times": ["search for forms and paths on the learned potential PET-MAD, 13 runs (107 to 147 atoms): 3 to 2,975 s each on 8 vCPUs (AMD EPYC, Intel Xeon).", "search for forms and paths on the learned potential PET-MAD, 2 runs (146 to 148 atoms): 1,216 to 2,290 s each on 16 vCPUs (AMD EPYC, Intel Xeon).", "force constants on the learned potential PET-MAD, from which DFT's optimiser starts, 6 runs (146 to 147 atoms): 43 to 276 s each on 8 vCPUs (AMD EPYC, Intel Xeon).", "r²SCAN relaxations of forms, paths and saddles in the DFT code, 7 runs (146 to 147 atoms): 10 to 136 s each on one H100.", "r²SCAN single point, with a search for lower electronic states, in the DFT code, 14 runs (107 to 147 atoms): 37 to 69 s each on one H100.", "PBEsol stresses of the perfect crystal, for its lattice, in the DFT code (1 atoms): 4 s on 16 vCPUs (AMD EPYC).", "PBEsol single point, with a search for lower electronic states, in the DFT code, 10 runs (107 to 147 atoms): 24 to 34 s each on one H100.", "RPBE stresses of the perfect crystal, for its lattice, in the DFT code (1 atoms): 5 s on 16 vCPUs (AMD EPYC).", "RPBE single point, with a search for lower electronic states, in the DFT code, 10 runs (107 to 147 atoms): 25 to 43 s each on one H100.", "r²SCAN relaxations of forms, paths and saddles in the DFT code, 5 runs (107 to 108 atoms): 211 to 590 s each on 8 vCPUs (AMD EPYC 9755)."]}